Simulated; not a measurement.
{"material": "amorphous Si₀.₆Hf₀.₄O₂ on 4H-SiC", "family": "amorphous insulators on GaN and silicon carbide", "design": {"channel": "4H-SiC", "host": "Si", "guest": "Hf", "share": 0.4, "nitrogen": 0}, "what": "one periodic stack of amorphous Si₀.₆Hf₀.₄O₂ and 4H-SiC(0001), with two interfaces", "formula": "Hf14C120H24O82Si141", "method": "Quenched from the melt with the learned potential PET-MAD, and partly relaxed in r²SCAN with the channel's inner planes held. The barriers use this stack's line-up, HSE06 edges for the channel, and dielectric-dependent PBE0 edges for the vibrating glass. The channel is two mirrored halves, whose backs are capped with hydrogen and face each other across a gap.", "check_against_measurements": {"summary": "Barriers for holes were compared with 18 photoemission values from three groups, mostly of simple oxides on GaN. A change of insulator within one group's values was 0.63 eV off, against 1.03 eV for predicting no change, but among the metal oxides alone it was hardly better than predicting no change. Barriers for electrons failed the same check (1.6 eV off, no better than no change), and oxynitrides, the interface's own dipole and the other properties are unchecked.", "properties": {"barrier for holes": {"bar": "missed, with an error in a change of 0.63 eV, where 0.5 was allowed and predicting no change gives 1.03", "least_change_taken_as_resolved": "0.65 eV"}}, "failed": {"barrier for electrons": "an error in a change of 1.63 eV, against a bar of 0.50 and 1.60 for predicting no change"}}, "known_limit": "Against 12 measured cases on GaN and SiC, ten of this method's conduction edges were within about 0.8 eV, as often high as low. MgO's was about 3 eV too low, and that of an oxide of Al and Ti 1.5 eV too high. So a change in the barrier for electrons between insulators was no better than predicting none.", "caveats": ["By our own rule, a cell is partly crystallised if its cations' strongest Bragg peak is over half a perfect crystal's. Glassy ones have 0.15 to 0.4 of it, and some lie between.", "The hybrid's gaps of these glasses can miss those of real films by about 2 eV either way. Silica's is 9.9 eV against a measured 8.9 (Afanas'ev and Stesmans, 2000), and MgO's barriers on GaN are 2.3 eV for holes and 0.1 for electrons, against a measured 1.2 and 2.8 (Supardan and colleagues, 2019)."], "against_photoemission": "This very pair wasn't compared. In the check's SiO₂ on 4H-SiC, the insulator's conduction edge over the channel's valence edge is 0.13 eV above one group's measured value, and the barrier for holes is 0.88 eV above one group's measured value. This design may miss by another amount.", "quench_ps": 13.8, "partly_crystallised": false, "strongest_bragg_peak_of_the_cations": 0.258, "barriers_ev": {"electrons": 2.061, "holes": 2.782}, "r2scan_gap_at_one_k_point_ev": 2.921, "largest_force_left_ev_angstrom": 0.088, "structure_from_learned_potential": {"lattice_angstrom": [[9.228, 5.328, 0.0], [-9.228, 5.328, 0.0], [0.0, 0.0, 45.815]], "sites_fractional": [["Si", 0.9957, 0.4909, 0.6009], ["Si", 0.1671, 0.8342, 0.5977], ["Si", 0.9988, 0.0033, 0.5996], ["Si", 0.1734, 0.3398, 0.5975], ["Si", 0.3331, 0.6722, 0.5974], ["Si", 0.3323, 0.1638, 0.5959], ["Si", 0.5034, 0.5019, 0.5976], ["Si", 0.6619, 0.8308, 0.597], ["Si", 0.4993, 0.0004, 0.597], ["Si", 0.6675, 0.3351, 0.5995], ["Si", 0.8322, 0.6629, 0.6009], ["Si", 0.8373, 0.1688, 0.5979], ["C", 0.1604, 0.6619, 0.5852], ["C", 0.3327, 0.9984, 0.5828], ["C", 0.1658, 0.1683, 0.5846], ["C", 0.3381, 0.506, 0.5845], ["C", 0.4991, 0.8351, 0.583], ["C", 0.5015, 0.334, 0.5842], ["C", 0.67, 0.6668, 0.5846], ["C", 0.8316, 0.9995, 0.585], ["C", 0.6682, 0.1687, 0.5857], ["C", 0.8347, 0.4989, 0.5859], ["C", 0.9983, 0.8338, 0.5867], ["C", 0.0036, 0.3342, 0.5844], ["Si", 0.1646, 0.665, 0.5436], ["Si", 0.3331, 0.9993, 0.5425], ["Si", 0.1659, 0.1667, 0.5432], ["Si", 0.3344, 0.5013, 0.5431], ["Si", 0.4996, 0.8335, 0.5426], ["Si", 0.5009, 0.3338, 0.5432], ["Si", 0.6677, 0.6664, 0.5434], ["Si", 0.8332, 0.9999, 0.5435], ["Si", 0.6668, 0.1672, 0.5436], ["Si", 0.8339, 0.5, 0.544], ["Si", 0.9991, 0.8332, 0.5441], ["Si", 0.0007, 0.3341, 0.5433], ["C", 0.1667, 0.5, 0.5296], ["C", 0.3333, 0.8333, 0.5296], ["C", 0.1667, 1.0, 0.5296], ["C", 0.3333, 0.3333, 0.5296], ["C", 0.5, 0.6667, 0.5296], ["C", 0.5, 0.1667, 0.5296], ["C", 0.6667, 0.5, 0.5296], ["C", 0.8333, 0.8333, 0.5296], ["C", 0.6667, 1.0, 0.5296], ["C", 0.8333, 0.3333, 0.5296], ["C", 0.0, 0.6667, 0.5296], ["C", 0.0, 0.1667, 0.5296], ["Si", 0.1667, 0.5, 0.4882], ["Si", 0.3333, 0.8333, 0.4882], ["Si", 0.1667, 1.0, 0.4882], ["Si", 0.3333, 0.3333, 0.4882], ["Si", 0.5, 0.6667, 0.4882], ["Si", 0.5, 0.1667, 0.4882], ["Si", 0.6667, 0.5, 0.4882], ["Si", 0.8333, 0.8333, 0.4882], ["Si", 0.6667, 1.0, 0.4882], ["Si", 0.8333, 0.3333, 0.4882], ["Si", 0.0, 0.6667, 0.4882], ["Si", 0.0, 0.1667, 0.4882], ["C", 0.1667, 0.6667, 0.4745], ["C", 0.3333, 0.0, 0.4745], ["C", 0.1667, 0.1667, 0.4745], ["C", 0.3333, 0.5, 0.4745], ["C", 0.5, 0.8333, 0.4745], ["C", 0.5, 0.3333, 0.4745], ["C", 0.6667, 0.6667, 0.4745], ["C", 0.8333, 0.0, 0.4745], ["C", 0.6667, 0.1667, 0.4745], ["C", 0.8333, 0.5, 0.4745], ["C", 0.0, 0.8333, 0.4745], ["C", 0.0, 0.3333, 0.4745], ["Si", 0.1667, 0.6667, 0.4333], ["Si", 0.3333, 0.0, 0.4333], ["Si", 0.1667, 0.1667, 0.4333], ["Si", 0.3333, 0.5, 0.4333], ["Si", 0.5, 0.8333, 0.4333], ["Si", 0.5, 0.3333, 0.4333], ["Si", 0.6667, 0.6667, 0.4333], ["Si", 0.8333, 0.0, 0.4333], ["Si", 0.6667, 0.1667, 0.4333], ["Si", 0.8333, 0.5, 0.4333], ["Si", 0.0, 0.8333, 0.4333], ["Si", 0.0, 0.3333, 0.4333], ["C", 1.0, 0.5, 0.4197], ["C", 0.1667, 0.8333, 0.4197], ["C", 0.0, 0.0, 0.4197], ["C", 0.1667, 0.3333, 0.4197], ["C", 0.3333, 0.6667, 0.4197], ["C", 0.3333, 0.1667, 0.4197], ["C", 0.5, 0.5, 0.4197], ["C", 0.6667, 0.8333, 0.4197], ["C", 0.5, 1.0, 0.4197], ["C", 0.6667, 0.3333, 0.4197], ["C", 0.8333, 0.6667, 0.4197], ["C", 0.8333, 0.1667, 0.4197], ["Si", 1.0, 0.5, 0.3783], ["Si", 0.1667, 0.8333, 0.3783], ["Si", 0.0, 0.0, 0.3783], ["Si", 0.1667, 0.3333, 0.3783], ["Si", 0.3333, 0.6667, 0.3783], ["Si", 0.3333, 0.1667, 0.3783], ["Si", 0.5, 0.5, 0.3783], ["Si", 0.6667, 0.8333, 0.3783], ["Si", 0.5, 1.0, 0.3783], ["Si", 0.6667, 0.3333, 0.3783], ["Si", 0.8333, 0.6667, 0.3783], ["Si", 0.8333, 0.1667, 0.3783], ["C", 0.1667, 0.6667, 0.3646], ["C", 0.3333, 0.0, 0.3646], ["C", 0.1667, 0.1667, 0.3646], ["C", 0.3333, 0.5, 0.3646], ["C", 0.5, 0.8333, 0.3646], ["C", 0.5, 0.3333, 0.3646], ["C", 0.6667, 0.6667, 0.3646], ["C", 0.8333, 0.0, 0.3646], ["C", 0.6667, 0.1667, 0.3646], ["C", 0.8333, 0.5, 0.3646], ["C", 0.0, 0.8333, 0.3646], ["C", 0.0, 0.3333, 0.3646], ["H", 0.1667, 0.6667, 0.3412], ["H", 0.3333, 0.0, 0.3412], ["H", 0.1667, 0.1667, 0.3412], ["H", 0.3333, 0.5, 0.3412], ["H", 0.5, 0.8333, 0.3412], ["H", 0.5, 0.3333, 0.3412], ["H", 0.6667, 0.6667, 0.3412], ["H", 0.8333, 0.0, 0.3412], ["H", 0.6667, 0.1667, 0.3412], ["H", 0.8333, 0.5, 0.3412], ["H", 0.0, 0.8333, 0.3412], ["H", 0.0, 0.3333, 0.3412], ["Si", 0.0021, 0.5041, 0.0024], ["Si", 0.1665, 0.8362, 0.9999], ["Si", 0.9891, 0.9974, 0.9974], ["Si", 0.1661, 0.3403, 0.0004], ["Si", 0.3351, 0.6714, 0.0016], ["Si", 0.3329, 0.1704, 0.9996], ["Si", 0.5004, 0.5016, 0.0018], ["Si", 0.667, 0.8335, 0.0002], ["Si", 0.5095, 0.0076, 0.9961], ["Si", 0.66, 0.3334, 0.9993], ["Si", 0.8376, 0.6667, 0.9997], ["Si", 0.8329, 0.1733, 0.0015], ["C", 0.1676, 0.671, 0.0149], ["C", 0.3363, 0.0027, 0.0112], ["C", 0.1613, 0.1667, 0.011], ["C", 0.3343, 0.5034, 0.0146], ["C", 0.5018, 0.8378, 0.0127], ["C", 0.4979, 0.334, 0.0151], ["C", 0.6703, 0.6677, 0.0135], ["C", 0.8308, 0.0027, 0.0138], ["C", 0.6651, 0.1714, 0.0139], ["C", 0.8315, 0.4983, 0.0131], ["C", 0.9996, 0.8368, 0.0132], ["C", 0.0017, 0.3384, 0.015], ["Si", 0.1669, 0.6676, 0.0556], ["Si", 0.3346, 0.0006, 0.0539], ["Si", 0.1652, 0.1662, 0.0541], ["Si", 0.3334, 0.5004, 0.0555], ["Si", 0.5006, 0.8349, 0.0545], ["Si", 0.4997, 0.3329, 0.0555], ["Si", 0.6678, 0.667, 0.0549], ["Si", 0.8331, 0.0002, 0.0549], ["Si", 0.6655, 0.1672, 0.0548], ["Si", 0.8325, 0.4991, 0.055], ["Si", 0.9997, 0.8344, 0.0546], ["Si", 0.0004, 0.3344, 0.0557], ["C", 0.1667, 0.5, 0.0686], ["C", 0.3333, 0.8333, 0.0686], ["C", 0.1667, 1.0, 0.0686], ["C", 0.3333, 0.3333, 0.0686], ["C", 0.5, 0.6667, 0.0686], ["C", 0.5, 0.1667, 0.0686], ["C", 0.6667, 0.5, 0.0686], ["C", 0.8333, 0.8333, 0.0686], ["C", 0.6667, 1.0, 0.0686], ["C", 0.8333, 0.3333, 0.0686], ["C", 0.0, 0.6667, 0.0686], ["C", 0.0, 0.1667, 0.0686], ["Si", 0.1667, 0.5, 0.1099], ["Si", 0.3333, 0.8333, 0.1099], ["Si", 0.1667, 1.0, 0.1099], ["Si", 0.3333, 0.3333, 0.1099], ["Si", 0.5, 0.6667, 0.1099], ["Si", 0.5, 0.1667, 0.1099], ["Si", 0.6667, 0.5, 0.1099], ["Si", 0.8333, 0.8333, 0.1099], ["Si", 0.6667, 1.0, 0.1099], ["Si", 0.8333, 0.3333, 0.1099], ["Si", 0.0, 0.6667, 0.1099], ["Si", 0.0, 0.1667, 0.1099], ["C", 0.1667, 0.6667, 0.1237], ["C", 0.3333, 0.0, 0.1237], ["C", 0.1667, 0.1667, 0.1237], ["C", 0.3333, 0.5, 0.1237], ["C", 0.5, 0.8333, 0.1237], ["C", 0.5, 0.3333, 0.1237], ["C", 0.6667, 0.6667, 0.1237], ["C", 0.8333, 0.0, 0.1237], ["C", 0.6667, 0.1667, 0.1237], ["C", 0.8333, 0.5, 0.1237], ["C", 0.0, 0.8333, 0.1237], ["C", 0.0, 0.3333, 0.1237], ["Si", 0.1667, 0.6667, 0.1649], ["Si", 0.3333, 0.0, 0.1649], ["Si", 0.1667, 0.1667, 0.1649], ["Si", 0.3333, 0.5, 0.1649], ["Si", 0.5, 0.8333, 0.1649], ["Si", 0.5, 0.3333, 0.1649], ["Si", 0.6667, 0.6667, 0.1649], ["Si", 0.8333, 0.0, 0.1649], ["Si", 0.6667, 0.1667, 0.1649], ["Si", 0.8333, 0.5, 0.1649], ["Si", 0.0, 0.8333, 0.1649], ["Si", 0.0, 0.3333, 0.1649], ["C", 1.0, 0.5, 0.1785], ["C", 0.1667, 0.8333, 0.1785], ["C", 0.0, 0.0, 0.1785], ["C", 0.1667, 0.3333, 0.1785], ["C", 0.3333, 0.6667, 0.1785], ["C", 0.3333, 0.1667, 0.1785], ["C", 0.5, 0.5, 0.1785], ["C", 0.6667, 0.8333, 0.1785], ["C", 0.5, 1.0, 0.1785], ["C", 0.6667, 0.3333, 0.1785], ["C", 0.8333, 0.6667, 0.1785], ["C", 0.8333, 0.1667, 0.1785], ["Si", 1.0, 0.5, 0.2198], ["Si", 0.1667, 0.8333, 0.2198], ["Si", 0.0, 0.0, 0.2198], ["Si", 0.1667, 0.3333, 0.2198], ["Si", 0.3333, 0.6667, 0.2198], ["Si", 0.3333, 0.1667, 0.2198], ["Si", 0.5, 0.5, 0.2198], ["Si", 0.6667, 0.8333, 0.2198], ["Si", 0.5, 1.0, 0.2198], ["Si", 0.6667, 0.3333, 0.2198], ["Si", 0.8333, 0.6667, 0.2198], ["Si", 0.8333, 0.1667, 0.2198], ["C", 0.1667, 0.6667, 0.2336], ["C", 0.3333, 0.0, 0.2336], ["C", 0.1667, 0.1667, 0.2336], ["C", 0.3333, 0.5, 0.2336], ["C", 0.5, 0.8333, 0.2336], ["C", 0.5, 0.3333, 0.2336], ["C", 0.6667, 0.6667, 0.2336], ["C", 0.8333, 0.0, 0.2336], ["C", 0.6667, 0.1667, 0.2336], ["C", 0.8333, 0.5, 0.2336], ["C", 0.0, 0.8333, 0.2336], ["C", 0.0, 0.3333, 0.2336], ["H", 0.1667, 0.6667, 0.2569], ["H", 0.3333, 0.0, 0.2569], ["H", 0.1667, 0.1667, 0.2569], ["H", 0.3333, 0.5, 0.2569], ["H", 0.5, 0.8333, 0.2569], ["H", 0.5, 0.3333, 0.2569], ["H", 0.6667, 0.6667, 0.2569], ["H", 0.8333, 0.0, 0.2569], ["H", 0.6667, 0.1667, 0.2569], ["H", 0.8333, 0.5, 0.2569], ["H", 0.0, 0.8333, 0.2569], ["H", 0.0, 0.3333, 0.2569], ["O", 0.6669, 0.7007, 0.7177], ["O", 0.7938, 0.4672, 0.8674], ["Si", 0.5029, 0.1194, 0.763], ["O", 0.5055, 0.9824, 0.8368], ["Si", 0.8035, 0.8914, 0.941], ["O", 0.4812, 0.9846, 0.6329], ["O", 0.8726, 0.7391, 0.8535], ["Hf", 0.2652, 0.1288, 0.7101], ["O", 0.6654, 0.3421, 0.636], ["O", 0.3864, 0.169, 0.7529], ["Si", 0.4875, 0.3445, 0.9508], ["O", 0.2377, 0.6113, 0.7238], ["O", 0.3617, 0.7565, 0.8715], ["O", 0.814, 0.8431, 0.6746], ["Si", 0.3173, 0.2999, 0.8946], ["O", 0.0321, 0.649, 0.6806], ["O", 0.4448, 0.1707, 0.6907], ["O", 0.9328, 0.9925, 0.8074], ["O", 0.9168, 0.2865, 0.9146], ["Hf", 0.9103, 0.1318, 0.7813], ["Hf", 0.9544, 0.439, 0.8294], ["O", 0.1044, 0.6405, 0.8351], ["O", 0.1758, 0.5292, 0.917], ["O", 0.026, 0.6658, 0.9144], ["Si", 0.2112, 0.8803, 0.7658], ["O", 0.4129, 0.357, 0.809], ["Hf", 0.3455, 0.6917, 0.7752], ["O", 0.1628, 0.8761, 0.8719], ["O", 0.7997, 0.9858, 0.7435], ["Si", 0.9437, 0.2936, 0.6603], ["O", 0.9529, 0.974, 0.9619], ["O", 0.3362, 0.8516, 0.681], ["O", 0.8107, 0.5413, 0.7154], ["O", 0.2353, 0.2819, 0.7294], ["Si", 0.2652, 0.4243, 0.665], ["O", 0.5458, 0.4543, 0.7438], ["O", 0.8643, 0.6566, 0.9641], ["Si", 0.6683, 0.294, 0.8684], ["O", 0.6326, 0.8396, 0.8571], ["O", 0.6358, 0.8101, 0.6318], ["Si", 0.0108, 0.6798, 0.9477], ["O", 0.0006, 0.013, 0.8758], ["O", 0.8027, 0.7805, 0.9171], ["O", 0.7382, 0.2359, 0.842], ["Si", 0.1026, 0.0448, 0.8047], ["O", 0.9416, 0.2616, 0.7401], ["Hf", 0.7644, 0.1274, 0.7136], ["O", 0.1634, 0.3739, 0.9652], ["O", 0.3363, 0.1586, 0.6309], ["Si", 0.3361, 0.8445, 0.6462], ["O", 0.8558, 0.183, 0.6332], ["Si", 0.6548, 0.8384, 0.7309], ["O", 0.3886, 0.9434, 0.7697], ["Hf", 0.1425, 0.4012, 0.7291], ["O", 0.1092, 0.3936, 0.6811], ["O", 0.6233, 0.1446, 0.7391], ["O", 0.1321, 0.9255, 0.7889], ["Si", 0.1526, 0.0191, 0.8681], ["O", 0.5664, 0.1862, 0.795], ["O", 0.6727, 0.822, 0.965], ["Hf", 0.8051, 0.85, 0.8763], ["O", 0.5075, 0.4988, 0.6336], ["O", 0.2736, 0.4795, 0.7673], ["O", 0.1637, 0.7118, 0.7655], ["Si", 0.0696, 0.3704, 0.8993], ["O", 0.4148, 0.726, 0.8152], ["O", 0.33, 0.6982, 0.6328], ["O", 0.3957, 0.5782, 0.6758], ["O", 0.6332, 0.3367, 0.9628], ["Si", 0.4766, 0.3915, 0.8411], ["O", 0.8295, 0.3093, 0.6831], ["Hf", 0.6125, 0.6843, 0.6646], ["O", 0.7636, 0.9893, 0.9194], ["O", 0.8214, 0.641, 0.6368], ["O", 0.9999, 0.0197, 0.6349], ["O", 0.6205, 0.5489, 0.8401], ["O", 0.718, 0.0604, 0.7982], ["O", 0.1883, 0.9172, 0.7317], ["O", 0.0298, 0.5319, 0.9645], ["Hf", 0.4767, 0.2984, 0.6578], ["O", 0.9716, 0.4533, 0.6377], ["Hf", 0.836, 0.5122, 0.6698], ["O", 0.1483, 0.1796, 0.7819], ["Hf", 0.3626, 0.3437, 0.7685], ["O", 0.3502, 0.1972, 0.9642], ["O", 0.1863, 0.3659, 0.6331], ["Si", 0.1789, 0.5214, 0.9516], ["O", 0.5238, 0.2771, 0.8533], ["O", 0.086, 0.0165, 0.6885], ["O", 0.5452, 0.0291, 0.9615], ["O", 0.1919, 0.8426, 0.6332], ["Hf", 0.1558, 0.6917, 0.876], ["Hf", 0.1802, 0.7445, 0.7084], ["O", 0.455, 0.3621, 0.9173], ["O", 0.1476, 0.8159, 0.9642], ["Si", 0.7844, 0.5774, 0.8415], ["Si", 0.6285, 0.1115, 0.8178], ["O", 0.1912, 0.0843, 0.8348], ["O", 0.3697, 0.3974, 0.8652], ["O", 0.6408, 0.2117, 0.8986], ["O", 0.171, 0.2988, 0.904], ["O", 0.529, 0.7736, 0.7549], ["O", 0.4997, 0.4882, 0.9664], ["O", 0.3025, 0.302, 0.6764], ["O", 0.9843, 0.3236, 0.8004], ["O", 0.8331, 0.522, 0.8136], ["Si", 0.4801, 0.8205, 0.8455], ["Si", 0.6618, 0.5421, 0.7191], ["O", 0.8417, 0.1956, 0.9672], ["O", 0.276, 0.1356, 0.8896], ["O", 0.318, 0.6594, 0.9657], ["O", 0.6267, 0.9162, 0.703], ["Si", 0.9513, 0.9978, 0.6691], ["Hf", 0.7213, 0.1434, 0.9312], ["O", 0.619, 0.4975, 0.6828], ["O", 0.9192, 0.1323, 0.68], ["O", 0.0576, 0.4338, 0.8682]]}, "structure_after_r2scan": {"lattice_angstrom": [[9.228, 5.328, 0.0], [-9.228, 5.328, 0.0], [0.0, 0.0, 45.815]], "sites_fractional": [["Si", 0.9967, 0.49, 0.6005], ["Si", 0.1675, 0.833, 0.5978], ["Si", 0.9994, 0.0018, 0.5994], ["Si", 0.1726, 0.3374, 0.5974], ["Si", 0.3331, 0.6704, 0.5973], ["Si", 0.3324, 0.1624, 0.5959], ["Si", 0.5027, 0.499, 0.5974], ["Si", 0.6617, 0.8289, 0.597], ["Si", 0.4987, 0.9981, 0.5972], ["Si", 0.6674, 0.3329, 0.5993], ["Si", 0.831, 0.6616, 0.6008], ["Si", 0.8371, 0.1669, 0.5979], ["C", 0.1609, 0.661, 0.5851], ["C", 0.3327, 0.9972, 0.5828], ["C", 0.1661, 0.167, 0.5846], ["C", 0.3374, 0.504, 0.5846], ["C", 0.4993, 0.8335, 0.583], ["C", 0.5014, 0.3319, 0.584], ["C", 0.6692, 0.665, 0.5844], ["C", 0.8317, 0.9979, 0.585], ["C", 0.6679, 0.1665, 0.5857], ["C", 0.8348, 0.4981, 0.586], ["C", 0.9983, 0.8322, 0.5868], ["C", 0.0033, 0.3324, 0.5843], ["Si", 0.1646, 0.6648, 0.5436], ["Si", 0.3332, 0.9991, 0.5426], ["Si", 0.166, 0.1666, 0.5433], ["Si", 0.3343, 0.5012, 0.5432], ["Si", 0.4996, 0.8333, 0.5427], ["Si", 0.5009, 0.3333, 0.5431], ["Si", 0.6676, 0.6661, 0.5433], ["Si", 0.8331, 0.9996, 0.5435], ["Si", 0.6666, 0.1666, 0.5437], ["Si", 0.8339, 0.5, 0.544], ["Si", 0.9991, 0.8328, 0.5442], ["Si", 0.0008, 0.3337, 0.5432], ["C", 0.1667, 0.5, 0.5296], ["C", 0.3333, 0.8333, 0.5296], ["C", 0.1667, 1.0, 0.5296], ["C", 0.3333, 0.3333, 0.5296], ["C", 0.5, 0.6667, 0.5296], ["C", 0.5, 0.1667, 0.5296], ["C", 0.6667, 0.5, 0.5296], ["C", 0.8333, 0.8333, 0.5296], ["C", 0.6667, 1.0, 0.5296], ["C", 0.8333, 0.3333, 0.5296], ["C", 0.0, 0.6667, 0.5296], ["C", 0.0, 0.1667, 0.5296], ["Si", 0.1667, 0.5, 0.4882], ["Si", 0.3333, 0.8333, 0.4882], ["Si", 0.1667, 1.0, 0.4882], ["Si", 0.3333, 0.3333, 0.4882], ["Si", 0.5, 0.6667, 0.4882], ["Si", 0.5, 0.1667, 0.4882], ["Si", 0.6667, 0.5, 0.4882], ["Si", 0.8333, 0.8333, 0.4882], ["Si", 0.6667, 1.0, 0.4882], ["Si", 0.8333, 0.3333, 0.4882], ["Si", 0.0, 0.6667, 0.4882], ["Si", 0.0, 0.1667, 0.4882], ["C", 0.1667, 0.6667, 0.4745], ["C", 0.3333, 0.0, 0.4745], ["C", 0.1667, 0.1667, 0.4745], ["C", 0.3333, 0.5, 0.4745], ["C", 0.5, 0.8333, 0.4745], ["C", 0.5, 0.3333, 0.4745], ["C", 0.6667, 0.6667, 0.4745], ["C", 0.8333, 0.0, 0.4745], ["C", 0.6667, 0.1667, 0.4745], ["C", 0.8333, 0.5, 0.4745], ["C", 0.0, 0.8333, 0.4745], ["C", 0.0, 0.3333, 0.4745], ["Si", 0.1667, 0.6667, 0.4333], ["Si", 0.3333, 0.0, 0.4333], ["Si", 0.1667, 0.1667, 0.4333], ["Si", 0.3333, 0.5, 0.4333], ["Si", 0.5, 0.8333, 0.4333], ["Si", 0.5, 0.3333, 0.4333], ["Si", 0.6667, 0.6667, 0.4333], ["Si", 0.8333, 0.0, 0.4333], ["Si", 0.6667, 0.1667, 0.4333], ["Si", 0.8333, 0.5, 0.4333], ["Si", 0.0, 0.8333, 0.4333], ["Si", 0.0, 0.3333, 0.4333], ["C", 1.0, 0.5, 0.4197], ["C", 0.1667, 0.8333, 0.4197], ["C", 0.0, 0.0, 0.4197], ["C", 0.1667, 0.3333, 0.4197], ["C", 0.3333, 0.6667, 0.4197], ["C", 0.3333, 0.1667, 0.4197], ["C", 0.5, 0.5, 0.4197], ["C", 0.6667, 0.8333, 0.4197], ["C", 0.5, 1.0, 0.4197], ["C", 0.6667, 0.3333, 0.4197], ["C", 0.8333, 0.6667, 0.4197], ["C", 0.8333, 0.1667, 0.4197], ["Si", 1.0, 0.5, 0.3783], ["Si", 0.1667, 0.8333, 0.3783], ["Si", 0.0, 0.0, 0.3783], ["Si", 0.1667, 0.3333, 0.3783], ["Si", 0.3333, 0.6667, 0.3783], ["Si", 0.3333, 0.1667, 0.3783], ["Si", 0.5, 0.5, 0.3783], ["Si", 0.6667, 0.8333, 0.3783], ["Si", 0.5, 1.0, 0.3783], ["Si", 0.6667, 0.3333, 0.3783], ["Si", 0.8333, 0.6667, 0.3783], ["Si", 0.8333, 0.1667, 0.3783], ["C", 0.1667, 0.6667, 0.3646], ["C", 0.3333, 0.0, 0.3646], ["C", 0.1667, 0.1667, 0.3646], ["C", 0.3333, 0.5, 0.3646], ["C", 0.5, 0.8333, 0.3646], ["C", 0.5, 0.3333, 0.3646], ["C", 0.6667, 0.6667, 0.3646], ["C", 0.8333, 0.0, 0.3646], ["C", 0.6667, 0.1667, 0.3646], ["C", 0.8333, 0.5, 0.3646], ["C", 0.0, 0.8333, 0.3646], ["C", 0.0, 0.3333, 0.3646], ["H", 0.1667, 0.6667, 0.3412], ["H", 0.3333, 0.0, 0.3412], ["H", 0.1667, 0.1667, 0.3412], ["H", 0.3333, 0.5, 0.3412], ["H", 0.5, 0.8333, 0.3412], ["H", 0.5, 0.3333, 0.3412], ["H", 0.6667, 0.6667, 0.3412], ["H", 0.8333, 0.0, 0.3412], ["H", 0.6667, 0.1667, 0.3412], ["H", 0.8333, 0.5, 0.3412], ["H", 0.0, 0.8333, 0.3412], ["H", 0.0, 0.3333, 0.3412], ["Si", 0.0011, 0.5017, 0.0024], ["Si", 0.1656, 0.834, 0.9999], ["Si", 0.989, 0.9953, 0.9978], ["Si", 0.1655, 0.3378, 0.0004], ["Si", 0.3339, 0.6689, 0.0012], ["Si", 0.3319, 0.168, 0.9997], ["Si", 0.4996, 0.4998, 0.0015], ["Si", 0.6664, 0.8316, 0.0003], ["Si", 0.5079, 0.0047, 0.9965], ["Si", 0.6594, 0.3316, 0.9993], ["Si", 0.8374, 0.665, 0.9997], ["Si", 0.8321, 0.1704, 0.0014], ["C", 0.167, 0.6691, 0.0148], ["C", 0.3352, 0.0007, 0.0113], ["C", 0.1609, 0.1649, 0.0111], ["C", 0.334, 0.5018, 0.0144], ["C", 0.5007, 0.835, 0.0126], ["C", 0.4972, 0.3325, 0.015], ["C", 0.6695, 0.6658, 0.0133], ["C", 0.8304, 0.0007, 0.0139], ["C", 0.6648, 0.1696, 0.0138], ["C", 0.8309, 0.4965, 0.0131], ["C", 0.9994, 0.8352, 0.0133], ["C", 0.0007, 0.336, 0.0148], ["Si", 0.1669, 0.6673, 0.0555], ["Si", 0.3343, 0.0001, 0.0539], ["Si", 0.165, 0.1658, 0.0541], ["Si", 0.3335, 0.5001, 0.0553], ["Si", 0.5003, 0.8342, 0.0544], ["Si", 0.4996, 0.3327, 0.0554], ["Si", 0.6677, 0.6665, 0.0548], ["Si", 0.8329, 0.9998, 0.0548], ["Si", 0.6655, 0.167, 0.0547], ["Si", 0.8323, 0.4986, 0.0549], ["Si", 0.9996, 0.834, 0.0546], ["Si", 0.0001, 0.3339, 0.0555], ["C", 0.1667, 0.5, 0.0686], ["C", 0.3333, 0.8333, 0.0686], ["C", 0.1667, 1.0, 0.0686], ["C", 0.3333, 0.3333, 0.0686], ["C", 0.5, 0.6667, 0.0686], ["C", 0.5, 0.1667, 0.0686], ["C", 0.6667, 0.5, 0.0686], ["C", 0.8333, 0.8333, 0.0686], ["C", 0.6667, 1.0, 0.0686], ["C", 0.8333, 0.3333, 0.0686], ["C", 0.0, 0.6667, 0.0686], ["C", 0.0, 0.1667, 0.0686], ["Si", 0.1667, 0.5, 0.1099], ["Si", 0.3333, 0.8333, 0.1099], ["Si", 0.1667, 1.0, 0.1099], ["Si", 0.3333, 0.3333, 0.1099], ["Si", 0.5, 0.6667, 0.1099], ["Si", 0.5, 0.1667, 0.1099], ["Si", 0.6667, 0.5, 0.1099], ["Si", 0.8333, 0.8333, 0.1099], ["Si", 0.6667, 1.0, 0.1099], ["Si", 0.8333, 0.3333, 0.1099], ["Si", 0.0, 0.6667, 0.1099], ["Si", 0.0, 0.1667, 0.1099], ["C", 0.1667, 0.6667, 0.1237], ["C", 0.3333, 0.0, 0.1237], ["C", 0.1667, 0.1667, 0.1237], ["C", 0.3333, 0.5, 0.1237], ["C", 0.5, 0.8333, 0.1237], ["C", 0.5, 0.3333, 0.1237], ["C", 0.6667, 0.6667, 0.1237], ["C", 0.8333, 0.0, 0.1237], ["C", 0.6667, 0.1667, 0.1237], ["C", 0.8333, 0.5, 0.1237], ["C", 0.0, 0.8333, 0.1237], ["C", 0.0, 0.3333, 0.1237], ["Si", 0.1667, 0.6667, 0.1649], ["Si", 0.3333, 0.0, 0.1649], ["Si", 0.1667, 0.1667, 0.1649], ["Si", 0.3333, 0.5, 0.1649], ["Si", 0.5, 0.8333, 0.1649], ["Si", 0.5, 0.3333, 0.1649], ["Si", 0.6667, 0.6667, 0.1649], ["Si", 0.8333, 0.0, 0.1649], ["Si", 0.6667, 0.1667, 0.1649], ["Si", 0.8333, 0.5, 0.1649], ["Si", 0.0, 0.8333, 0.1649], ["Si", 0.0, 0.3333, 0.1649], ["C", 1.0, 0.5, 0.1785], ["C", 0.1667, 0.8333, 0.1785], ["C", 0.0, 0.0, 0.1785], ["C", 0.1667, 0.3333, 0.1785], ["C", 0.3333, 0.6667, 0.1785], ["C", 0.3333, 0.1667, 0.1785], ["C", 0.5, 0.5, 0.1785], ["C", 0.6667, 0.8333, 0.1785], ["C", 0.5, 1.0, 0.1785], ["C", 0.6667, 0.3333, 0.1785], ["C", 0.8333, 0.6667, 0.1785], ["C", 0.8333, 0.1667, 0.1785], ["Si", 1.0, 0.5, 0.2198], ["Si", 0.1667, 0.8333, 0.2198], ["Si", 0.0, 0.0, 0.2198], ["Si", 0.1667, 0.3333, 0.2198], ["Si", 0.3333, 0.6667, 0.2198], ["Si", 0.3333, 0.1667, 0.2198], ["Si", 0.5, 0.5, 0.2198], ["Si", 0.6667, 0.8333, 0.2198], ["Si", 0.5, 1.0, 0.2198], ["Si", 0.6667, 0.3333, 0.2198], ["Si", 0.8333, 0.6667, 0.2198], ["Si", 0.8333, 0.1667, 0.2198], ["C", 0.1667, 0.6667, 0.2336], ["C", 0.3333, 0.0, 0.2336], ["C", 0.1667, 0.1667, 0.2336], ["C", 0.3333, 0.5, 0.2336], ["C", 0.5, 0.8333, 0.2336], ["C", 0.5, 0.3333, 0.2336], ["C", 0.6667, 0.6667, 0.2336], ["C", 0.8333, 0.0, 0.2336], ["C", 0.6667, 0.1667, 0.2336], ["C", 0.8333, 0.5, 0.2336], ["C", 0.0, 0.8333, 0.2336], ["C", 0.0, 0.3333, 0.2336], ["H", 0.1667, 0.6667, 0.2569], ["H", 0.3333, 0.0, 0.2569], ["H", 0.1667, 0.1667, 0.2569], ["H", 0.3333, 0.5, 0.2569], ["H", 0.5, 0.8333, 0.2569], ["H", 0.5, 0.3333, 0.2569], ["H", 0.6667, 0.6667, 0.2569], ["H", 0.8333, 0.0, 0.2569], ["H", 0.6667, 0.1667, 0.2569], ["H", 0.8333, 0.5, 0.2569], ["H", 0.0, 0.8333, 0.2569], ["H", 0.0, 0.3333, 0.2569], ["O", 0.6685, 0.6962, 0.7168], ["O", 0.7842, 0.4429, 0.8705], ["Si", 0.5097, 0.1145, 0.7631], ["O", 0.5017, 0.9649, 0.8363], ["Si", 0.8045, 0.8861, 0.9415], ["O", 0.4797, 0.9806, 0.633], ["O", 0.8702, 0.7172, 0.8567], ["Hf", 0.268, 0.1226, 0.7104], ["O", 0.6666, 0.3391, 0.6358], ["O", 0.394, 0.1653, 0.7533], ["Si", 0.4852, 0.3397, 0.9508], ["O", 0.2403, 0.6055, 0.7236], ["O", 0.357, 0.7381, 0.8708], ["O", 0.817, 0.8427, 0.6748], ["Si", 0.3061, 0.2829, 0.8957], ["O", 0.0355, 0.6455, 0.68], ["O", 0.4457, 0.1645, 0.6906], ["O", 0.9397, 0.9827, 0.8067], ["O", 0.907, 0.2799, 0.9144], ["Hf", 0.9123, 0.121, 0.7814], ["Hf", 0.9484, 0.4214, 0.8303], ["O", 0.0956, 0.624, 0.8355], ["O", 0.1706, 0.5187, 0.9168], ["O", 0.0281, 0.6632, 0.9145], ["Si", 0.2188, 0.8768, 0.7656], ["O", 0.4263, 0.357, 0.8091], ["Hf", 0.3491, 0.6851, 0.7744], ["O", 0.1676, 0.8667, 0.8702], ["O", 0.8048, 0.9792, 0.7434], ["Si", 0.949, 0.2925, 0.6599], ["O", 0.953, 0.9701, 0.9621], ["O", 0.3337, 0.846, 0.6814], ["O", 0.8192, 0.544, 0.7154], ["O", 0.241, 0.2763, 0.7297], ["Si", 0.2686, 0.4218, 0.6647], ["O", 0.552, 0.4515, 0.7438], ["O", 0.8647, 0.6537, 0.9642], ["Si", 0.6583, 0.2701, 0.8694], ["O", 0.6304, 0.8242, 0.8568], ["O", 0.6371, 0.8066, 0.6318], ["Si", 0.0107, 0.6769, 0.9478], ["O", 0.995, 0.9946, 0.8748], ["O", 0.8021, 0.7715, 0.9183], ["O", 0.7335, 0.216, 0.8433], ["Si", 0.1108, 0.0408, 0.805], ["O", 0.9489, 0.254, 0.7404], ["Hf", 0.7714, 0.1258, 0.7136], ["O", 0.1618, 0.3699, 0.9651], ["O", 0.3377, 0.1576, 0.6308], ["Si", 0.3351, 0.8407, 0.6465], ["O", 0.8571, 0.1818, 0.6332], ["Si", 0.6585, 0.8344, 0.7305], ["O", 0.3961, 0.9365, 0.768], ["Hf", 0.1483, 0.3952, 0.7292], ["O", 0.1131, 0.3919, 0.6811], ["O", 0.6332, 0.1456, 0.7396], ["O", 0.1471, 0.925, 0.7897], ["Si", 0.1508, 0.0065, 0.8682], ["O", 0.5701, 0.1736, 0.7956], ["O", 0.6722, 0.8206, 0.965], ["Hf", 0.8002, 0.8324, 0.8772], ["O", 0.5084, 0.492, 0.6332], ["O", 0.2784, 0.4733, 0.767], ["O", 0.1669, 0.7071, 0.7651], ["Si", 0.0618, 0.3579, 0.9], ["O", 0.4148, 0.711, 0.8146], ["O", 0.3294, 0.6951, 0.6328], ["O", 0.4024, 0.5754, 0.6749], ["O", 0.6315, 0.3334, 0.9627], ["Si", 0.4708, 0.3746, 0.8427], ["O", 0.835, 0.3082, 0.6829], ["Hf", 0.6204, 0.6782, 0.6634], ["O", 0.7656, 0.9821, 0.9191], ["O", 0.8147, 0.6396, 0.637], ["O", 0.002, 0.0175, 0.6346], ["O", 0.6136, 0.5327, 0.846], ["O", 0.7202, 0.0459, 0.7987], ["O", 0.1916, 0.9133, 0.7318], ["O", 0.0284, 0.528, 0.9642], ["Hf", 0.478, 0.2935, 0.6579], ["O", 0.9739, 0.4522, 0.6374], ["Hf", 0.8391, 0.5089, 0.6695], ["O", 0.1572, 0.1762, 0.7825], ["Hf", 0.3699, 0.3398, 0.7689], ["O", 0.348, 0.1931, 0.9643], ["O", 0.1842, 0.3609, 0.6332], ["Si", 0.1767, 0.5163, 0.9515], ["O", 0.5164, 0.2572, 0.8538], ["O", 0.0904, 0.0126, 0.6881], ["O", 0.5416, 0.0216, 0.9619], ["O", 0.1918, 0.8397, 0.6332], ["Hf", 0.1531, 0.6801, 0.8759], ["Hf", 0.1788, 0.7372, 0.7088], ["O", 0.4489, 0.3521, 0.9172], ["O", 0.1469, 0.8128, 0.9642], ["Si", 0.7754, 0.555, 0.8454], ["Si", 0.6284, 0.0949, 0.8182], ["O", 0.1953, 0.0809, 0.8357], ["O", 0.3526, 0.3708, 0.8651], ["O", 0.6237, 0.1823, 0.899], ["O", 0.1606, 0.2837, 0.9053], ["O", 0.5329, 0.7665, 0.7545], ["O", 0.4973, 0.4839, 0.966], ["O", 0.3054, 0.2999, 0.6763], ["O", 0.9811, 0.3116, 0.8005], ["O", 0.8171, 0.4973, 0.8167], ["Si", 0.4775, 0.8039, 0.8452], ["Si", 0.6674, 0.5397, 0.719], ["O", 0.8398, 0.1879, 0.9669], ["O", 0.2649, 0.1178, 0.8918], ["O", 0.3155, 0.6553, 0.9653], ["O", 0.6302, 0.9172, 0.7036], ["Si", 0.9561, 0.9958, 0.6689], ["Hf", 0.7145, 0.1287, 0.9318], ["O", 0.6236, 0.4903, 0.6831], ["O", 0.9247, 0.1307, 0.6796], ["O", 0.053, 0.4162, 0.8682]]}, "definitions": "The barrier for holes is the channel's valence edge less the insulator's, and that for electrons is the insulator's conduction edge less the channel's. By our own rule, the glass's valence edge passes over one filled level for every 20 anions, which in oxides usually puts it 0.2 to 0.7 eV under the highest, and with nitrogen can put it further. Its conduction edge passes over up to as many empty levels that are spread over fewer than ten atoms.", "run_times": ["r²SCAN and HSE06 on the channel's crystal (8 atoms): 8 s on 16 vCPUs (Intel Xeon).", "melt, quench and vibrations of the glass with PET-MAD, 6 runs (105 atoms): 2,410 to 2,754 s each on 4 vCPUs (AMD EPYC).", "r²SCAN relaxation of the glass in the DFT code, 6 runs (105 atoms): 123 to 707 s each on 16 vCPUs (AMD EPYC, Intel Xeon).", "levels of the glass in the DFT code, once with HSE06 and twice with dielectric-dependent PBE0, 6 runs (105 atoms): 325 to 522 s each on 16 vCPUs (AMD EPYC).", "melt and quench of the insulator on the channel with PET-MAD, 10 runs (285 atoms): 1,143 to 1,670 s each on 16 vCPUs (AMD EPYC).", "r²SCAN relaxation of the stack in the DFT code, 10 runs (381 atoms): 181 to 527 s each on 16 vCPUs (AMD EPYC, Intel Xeon)."]}